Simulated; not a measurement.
{"material": "amorphous Sm₀.₇B₀.₃O₁.₅ on GaN", "family": "amorphous insulators on GaN and silicon carbide", "design": {"channel": "GaN", "host": "Sm", "guest": "B", "share": 0.3, "nitrogen": 0}, "what": "one periodic stack of amorphous Sm₀.₇B₀.₃O₁.₅ and GaN(0001), with two interfaces", "formula": "Ga120Sm31B13H18N120O75", "method": "Quenched from the melt with the learned potential PET-MAD, and partly relaxed in r²SCAN (our DFT code) with the channel's inner planes held. The barriers use this stack's line-up, HSE06 edges for the channel, and dielectric-dependent PBE0 edges for the vibrating glass. The channel is two mirrored halves, whose backs are capped with hydrogen and face each other across a gap.", "check_against_measurements": {"summary": "Barriers for holes were compared with 18 photoemission values from three groups, mostly of simple oxides on GaN. A change of insulator within one group's values was 0.63 eV off, against 1.03 eV for predicting no change, but among the metal oxides alone it was hardly better than predicting no change. Barriers for electrons failed the same check (1.6 eV off, no better than no change), and oxynitrides, the interface's own dipole and the other properties are unchecked.", "properties": {"barrier for holes": {"bar": "missed, with an error in a change of 0.63 eV, where 0.5 was allowed and predicting no change gives 1.03", "least_change_taken_as_resolved": "0.65 eV"}}, "failed": {"barrier for electrons": "an error in a change of 1.63 eV, against a bar of 0.50 and 1.60 for predicting no change"}}, "known_limit": "Against 12 measured cases on GaN and SiC, ten of this method's conduction edges were within about 0.8 eV, as often high as low. MgO's was about 3 eV too low, and that of an oxide of Al and Ti 1.5 eV too high. So a change in the barrier for electrons between insulators was no better than predicting none. Where our DFT code holds a lanthanide's 4f shell in the core, it uses pslibrary's PAW files with an added f projector. That projector was set by agreement with VASP, so a repeat in VASP isn't wholly independent.", "caveats": ["The learned potential treated Sm as Y. DFT has Sm with its 4f shell in the core, so the edges leave out any 4f levels.", "By our own rule, a cell is partly crystallised if its cations' strongest Bragg peak is over half a perfect crystal's. Glassy ones have 0.15 to 0.4 of it, and some lie between.", "The hybrid's gaps of these glasses can miss those of real films by about 2 eV either way. Silica's is 9.9 eV against a measured 8.9 (Afanas'ev and Stesmans, 2000), and MgO's barriers on GaN are 2.3 eV for holes and 0.1 for electrons, against a measured 1.2 and 2.8 (Supardan and colleagues, 2019)."], "quench_ps": 13.8, "partly_crystallised": false, "strongest_bragg_peak_of_the_cations": 0.189, "barriers_ev": {"electrons": 1.426, "holes": 1.541}, "r2scan_gap_at_one_k_point_ev": 2.393, "largest_force_left_ev_angstrom": 0.066, "structure_from_learned_potential": {"lattice_angstrom": [[9.567, 5.524, 0.0], [-9.567, 5.524, 0.0], [0.0, 0.0, 45.877]], "sites_fractional": [["Ga", 0.9986, 0.5013, 0.6078], ["Ga", 0.159, 0.8325, 0.6113], ["Ga", 0.9897, 0.9947, 0.6101], ["Ga", 0.1703, 0.3385, 0.611], ["Ga", 0.325, 0.6665, 0.6113], ["Ga", 0.3292, 0.1646, 0.6141], ["Ga", 0.5004, 0.5015, 0.6122], ["Ga", 0.6607, 0.8325, 0.6112], ["Ga", 0.4998, 0.9993, 0.6144], ["Ga", 0.6669, 0.3323, 0.6123], ["Ga", 0.8375, 0.6664, 0.6077], ["Ga", 0.8331, 0.1676, 0.6132], ["N", 0.1638, 0.6707, 0.5963], ["N", 0.3312, 0.9989, 0.5997], ["N", 0.1641, 0.1656, 0.5984], ["N", 0.3361, 0.5054, 0.5974], ["N", 0.4925, 0.8316, 0.598], ["N", 0.4966, 0.3308, 0.5991], ["N", 0.6678, 0.667, 0.5976], ["N", 0.8259, 0.0, 0.5969], ["N", 0.6642, 0.1647, 0.5985], ["N", 0.8298, 0.4961, 0.5959], ["N", 0.9997, 0.8355, 0.5953], ["N", 0.0002, 0.3327, 0.5974], ["Ga", 0.1671, 0.668, 0.5543], ["Ga", 0.3337, 0.0003, 0.5562], ["Ga", 0.167, 0.1665, 0.5556], ["Ga", 0.334, 0.501, 0.555], ["Ga", 0.4989, 0.8336, 0.5554], ["Ga", 0.4994, 0.3326, 0.5559], ["Ga", 0.6663, 0.6669, 0.555], ["Ga", 0.8322, 0.0003, 0.555], ["Ga", 0.6663, 0.1659, 0.5559], ["Ga", 0.8322, 0.4987, 0.554], ["Ga", 0.0008, 0.8342, 0.5538], ["Ga", 0.9997, 0.3319, 0.5549], ["N", 0.0, 0.5, 0.541], ["N", 0.1667, 0.8333, 0.541], ["N", 0.0, 0.0, 0.541], ["N", 0.1667, 0.3333, 0.541], ["N", 0.3333, 0.6667, 0.541], ["N", 0.3333, 0.1667, 0.541], ["N", 0.5, 0.5, 0.541], ["N", 0.6667, 0.8333, 0.541], ["N", 0.5, 0.0, 0.541], ["N", 0.6667, 0.3333, 0.541], ["N", 0.8333, 0.6667, 0.541], ["N", 0.8333, 0.1667, 0.541], ["Ga", 0.0, 0.5, 0.4984], ["Ga", 0.1667, 0.8333, 0.4984], ["Ga", 0.0, 0.0, 0.4984], ["Ga", 0.1667, 0.3333, 0.4984], ["Ga", 0.3333, 0.6667, 0.4984], ["Ga", 0.3333, 0.1667, 0.4984], ["Ga", 0.5, 0.5, 0.4984], ["Ga", 0.6667, 0.8333, 0.4984], ["Ga", 0.5, 0.0, 0.4984], ["Ga", 0.6667, 0.3333, 0.4984], ["Ga", 0.8333, 0.6667, 0.4984], ["Ga", 0.8333, 0.1667, 0.4984], ["N", 0.1667, 0.6667, 0.4844], ["N", 0.3333, 1.0, 0.4844], ["N", 0.1667, 0.1667, 0.4844], ["N", 0.3333, 0.5, 0.4844], ["N", 0.5, 0.8333, 0.4844], ["N", 0.5, 0.3333, 0.4844], ["N", 0.6667, 0.6667, 0.4844], ["N", 0.8333, 1.0, 0.4844], ["N", 0.6667, 0.1667, 0.4844], ["N", 0.8333, 0.5, 0.4844], ["N", 0.0, 0.8333, 0.4844], ["N", 1.0, 0.3333, 0.4844], ["Ga", 0.1667, 0.6667, 0.4417], ["Ga", 0.3333, 1.0, 0.4417], ["Ga", 0.1667, 0.1667, 0.4417], ["Ga", 0.3333, 0.5, 0.4417], ["Ga", 0.5, 0.8333, 0.4417], ["Ga", 0.5, 0.3333, 0.4417], ["Ga", 0.6667, 0.6667, 0.4417], ["Ga", 0.8333, 1.0, 0.4417], ["Ga", 0.6667, 0.1667, 0.4417], ["Ga", 0.8333, 0.5, 0.4417], ["Ga", 0.0, 0.8333, 0.4417], ["Ga", 1.0, 0.3333, 0.4417], ["N", 0.0, 0.5, 0.4278], ["N", 0.1667, 0.8333, 0.4278], ["N", 0.0, 0.0, 0.4278], ["N", 0.1667, 0.3333, 0.4278], ["N", 0.3333, 0.6667, 0.4278], ["N", 0.3333, 0.1667, 0.4278], ["N", 0.5, 0.5, 0.4278], ["N", 0.6667, 0.8333, 0.4278], ["N", 0.5, 0.0, 0.4278], ["N", 0.6667, 0.3333, 0.4278], ["N", 0.8333, 0.6667, 0.4278], ["N", 0.8333, 0.1667, 0.4278], ["Ga", 0.0, 0.5, 0.3851], ["Ga", 0.1667, 0.8333, 0.3851], ["Ga", 0.0, 0.0, 0.3851], ["Ga", 0.1667, 0.3333, 0.3851], ["Ga", 0.3333, 0.6667, 0.3851], ["Ga", 0.3333, 0.1667, 0.3851], ["Ga", 0.5, 0.5, 0.3851], ["Ga", 0.6667, 0.8333, 0.3851], ["Ga", 0.5, 0.0, 0.3851], ["Ga", 0.6667, 0.3333, 0.3851], ["Ga", 0.8333, 0.6667, 0.3851], ["Ga", 0.8333, 0.1667, 0.3851], ["N", 0.1667, 0.6667, 0.3712], ["N", 0.3333, 1.0, 0.3712], ["N", 0.1667, 0.1667, 0.3712], ["N", 0.3333, 0.5, 0.3712], ["N", 0.5, 0.8333, 0.3712], ["N", 0.5, 0.3333, 0.3712], ["N", 0.6667, 0.6667, 0.3712], ["N", 0.8333, 1.0, 0.3712], ["N", 0.6667, 0.1667, 0.3712], ["N", 0.8333, 0.5, 0.3712], ["N", 0.0, 0.8333, 0.3712], ["N", 1.0, 0.3333, 0.3712], ["H", 0.3333, 1.0, 0.3489], ["H", 0.1667, 0.1667, 0.3489], ["H", 0.3333, 0.5, 0.3489], ["H", 0.5, 0.8333, 0.3489], ["H", 0.6667, 0.6667, 0.3489], ["H", 0.6667, 0.1667, 0.3489], ["H", 0.8333, 0.5, 0.3489], ["H", 0.0, 0.8333, 0.3489], ["H", 1.0, 0.3333, 0.3489], ["Ga", 0.0049, 0.5012, 1.0], ["Ga", 0.1709, 0.8354, 0.0032], ["Ga", 0.0122, 0.0102, 0.999], ["Ga", 0.1718, 0.3357, 0.9998], ["Ga", 0.3349, 0.6738, 0.0018], ["Ga", 0.3422, 0.1683, 0.9998], ["Ga", 0.5026, 0.5026, 0.9963], ["Ga", 0.6716, 0.8338, 0.001], ["Ga", 0.5057, 0.0009, 0.0014], ["Ga", 0.6709, 0.3368, 0.9999], ["Ga", 0.8386, 0.6691, 0.9982], ["Ga", 0.8356, 0.1659, 0.9994], ["N", 0.1667, 0.6671, 0.0158], ["N", 0.34, 0.0017, 0.0146], ["N", 0.1776, 0.1732, 0.0144], ["N", 0.3375, 0.5061, 0.0131], ["N", 0.5049, 0.835, 0.0149], ["N", 0.505, 0.3388, 0.0134], ["N", 0.671, 0.6672, 0.0128], ["N", 0.8406, 0.0013, 0.0139], ["N", 0.6706, 0.1696, 0.0143], ["N", 0.8381, 0.5034, 0.0135], ["N", 0.0031, 0.8372, 0.0135], ["N", 0.0015, 0.3315, 0.0133], ["Ga", 0.1663, 0.666, 0.0575], ["Ga", 0.3347, 0.001, 0.0571], ["Ga", 0.1681, 0.1675, 0.0565], ["Ga", 0.3345, 0.5005, 0.0559], ["Ga", 0.5007, 0.8335, 0.0571], ["Ga", 0.5007, 0.3347, 0.0559], ["Ga", 0.6669, 0.666, 0.0557], ["Ga", 0.8348, 0.0004, 0.0563], ["Ga", 0.6677, 0.1676, 0.0566], ["Ga", 0.8341, 0.5008, 0.0561], ["Ga", 0.9993, 0.8337, 0.0562], ["Ga", 0.0001, 0.3328, 0.0561], ["N", 0.0, 0.5, 0.0706], ["N", 0.1667, 0.8333, 0.0706], ["N", 0.0, 0.0, 0.0706], ["N", 0.1667, 0.3333, 0.0706], ["N", 0.3333, 0.6667, 0.0706], ["N", 0.3333, 0.1667, 0.0706], ["N", 0.5, 0.5, 0.0706], ["N", 0.6667, 0.8333, 0.0706], ["N", 0.5, 0.0, 0.0706], ["N", 0.6667, 0.3333, 0.0706], ["N", 0.8333, 0.6667, 0.0706], ["N", 0.8333, 0.1667, 0.0706], ["Ga", 0.0, 0.5, 0.1132], ["Ga", 0.1667, 0.8333, 0.1132], ["Ga", 0.0, 0.0, 0.1132], ["Ga", 0.1667, 0.3333, 0.1132], ["Ga", 0.3333, 0.6667, 0.1132], ["Ga", 0.3333, 0.1667, 0.1132], ["Ga", 0.5, 0.5, 0.1132], ["Ga", 0.6667, 0.8333, 0.1132], ["Ga", 0.5, 0.0, 0.1132], ["Ga", 0.6667, 0.3333, 0.1132], ["Ga", 0.8333, 0.6667, 0.1132], ["Ga", 0.8333, 0.1667, 0.1132], ["N", 0.1667, 0.6667, 0.1272], ["N", 0.3333, 1.0, 0.1272], ["N", 0.1667, 0.1667, 0.1272], ["N", 0.3333, 0.5, 0.1272], ["N", 0.5, 0.8333, 0.1272], ["N", 0.5, 0.3333, 0.1272], ["N", 0.6667, 0.6667, 0.1272], ["N", 0.8333, 1.0, 0.1272], ["N", 0.6667, 0.1667, 0.1272], ["N", 0.8333, 0.5, 0.1272], ["N", 0.0, 0.8333, 0.1272], ["N", 1.0, 0.3333, 0.1272], ["Ga", 0.1667, 0.6667, 0.1698], ["Ga", 0.3333, 1.0, 0.1698], ["Ga", 0.1667, 0.1667, 0.1698], ["Ga", 0.3333, 0.5, 0.1698], ["Ga", 0.5, 0.8333, 0.1698], ["Ga", 0.5, 0.3333, 0.1698], ["Ga", 0.6667, 0.6667, 0.1698], ["Ga", 0.8333, 1.0, 0.1698], ["Ga", 0.6667, 0.1667, 0.1698], ["Ga", 0.8333, 0.5, 0.1698], ["Ga", 0.0, 0.8333, 0.1698], ["Ga", 1.0, 0.3333, 0.1698], ["N", 0.0, 0.5, 0.1838], ["N", 0.1667, 0.8333, 0.1838], ["N", 0.0, 0.0, 0.1838], ["N", 0.1667, 0.3333, 0.1838], ["N", 0.3333, 0.6667, 0.1838], ["N", 0.3333, 0.1667, 0.1838], ["N", 0.5, 0.5, 0.1838], ["N", 0.6667, 0.8333, 0.1838], ["N", 0.5, 0.0, 0.1838], ["N", 0.6667, 0.3333, 0.1838], ["N", 0.8333, 0.6667, 0.1838], ["N", 0.8333, 0.1667, 0.1838], ["Ga", 0.0, 0.5, 0.2264], ["Ga", 0.1667, 0.8333, 0.2264], ["Ga", 0.0, 0.0, 0.2264], ["Ga", 0.1667, 0.3333, 0.2264], ["Ga", 0.3333, 0.6667, 0.2264], ["Ga", 0.3333, 0.1667, 0.2264], ["Ga", 0.5, 0.5, 0.2264], ["Ga", 0.6667, 0.8333, 0.2264], ["Ga", 0.5, 0.0, 0.2264], ["Ga", 0.6667, 0.3333, 0.2264], ["Ga", 0.8333, 0.6667, 0.2264], ["Ga", 0.8333, 0.1667, 0.2264], ["N", 0.1667, 0.6667, 0.2404], ["N", 0.3333, 1.0, 0.2404], ["N", 0.1667, 0.1667, 0.2404], ["N", 0.3333, 0.5, 0.2404], ["N", 0.5, 0.8333, 0.2404], ["N", 0.5, 0.3333, 0.2404], ["N", 0.6667, 0.6667, 0.2404], ["N", 0.8333, 1.0, 0.2404], ["N", 0.6667, 0.1667, 0.2404], ["N", 0.8333, 0.5, 0.2404], ["N", 0.0, 0.8333, 0.2404], ["N", 1.0, 0.3333, 0.2404], ["H", 0.3333, 1.0, 0.2626], ["H", 0.1667, 0.1667, 0.2626], ["H", 0.3333, 0.5, 0.2626], ["H", 0.5, 0.8333, 0.2626], ["H", 0.6667, 0.6667, 0.2626], ["H", 0.6667, 0.1667, 0.2626], ["H", 0.8333, 0.5, 0.2626], ["H", 0.0, 0.8333, 0.2626], ["H", 1.0, 0.3333, 0.2626], ["Sm", 0.3277, 0.0882, 0.8692], ["B", 0.2326, 0.7589, 0.949], ["O", 0.4765, 0.011, 0.8919], ["O", 0.1962, 0.948, 0.7222], ["O", 0.514, 0.5116, 0.6523], ["O", 0.1542, 0.0408, 0.9016], ["Sm", 0.1423, 0.1154, 0.8052], ["O", 0.6595, 0.8583, 0.9599], ["O", 0.1039, 0.4417, 0.7628], ["O", 0.1523, 0.1873, 0.8501], ["O", 0.9567, 0.7834, 0.6915], ["O", 0.3744, 0.1628, 0.9602], ["Sm", 0.259, 0.2295, 0.9328], ["Sm", 0.0244, 0.868, 0.9345], ["Sm", 0.537, 0.1632, 0.9329], ["O", 0.7925, 0.1112, 0.9603], ["O", 0.0084, 0.4219, 0.901], ["O", 0.9108, 0.1956, 0.8807], ["B", 0.1139, 0.4372, 0.7921], ["B", 0.1849, 0.9024, 0.7507], ["O", 0.7602, 0.2631, 0.9036], ["Sm", 0.6131, 0.1737, 0.737], ["O", 0.7624, 0.1594, 0.8197], ["Sm", 0.6728, 0.0999, 0.8649], ["O", 0.5248, 0.932, 0.7227], ["O", 0.5762, 0.229, 0.8519], ["Sm", 0.3563, 0.5293, 0.6812], ["Sm", 0.6634, 0.9614, 0.7835], ["B", 0.1344, 0.5482, 0.6631], ["O", 0.5191, 0.293, 0.7606], ["Sm", 0.9722, 0.2225, 0.7427], ["O", 0.9668, 0.9766, 0.6492], ["B", 0.8541, 0.2544, 0.8004], ["O", 0.7226, 0.3867, 0.7137], ["O", 0.4193, 0.6572, 0.9097], ["O", 0.7685, 0.8826, 0.7049], ["O", 0.8666, 0.0238, 0.7638], ["O", 0.5024, 0.5668, 0.8726], ["O", 0.7286, 0.5435, 0.9038], ["Sm", 0.7309, 0.7194, 0.6749], ["O", 0.8004, 0.1846, 0.7124], ["O", 0.6072, 0.5582, 0.7065], ["O", 0.9961, 0.3446, 0.81], ["O", 0.6361, 0.8199, 0.6506], ["B", 0.4646, 0.7982, 0.7347], ["O", 0.2945, 0.5781, 0.8638], ["O", 0.2136, 0.2717, 0.772], ["O", 0.3081, 0.7047, 0.9622], ["O", 0.1831, 0.3426, 0.9598], ["O", 0.5247, 0.547, 0.781], ["Sm", 0.8597, 0.3594, 0.6804], ["B", 0.5677, 0.488, 0.802], ["O", 0.44, 0.256, 0.9017], ["Sm", 0.3496, 0.7884, 0.8831], ["O", 0.1285, 0.8271, 0.6531], ["O", 0.858, 0.717, 0.759], ["B", 0.7782, 0.897, 0.8313], ["Sm", 0.1977, 0.51, 0.9341], ["Sm", 0.6502, 0.6768, 0.9274], ["O", 0.0203, 0.5048, 0.9602], ["O", 0.3983, 0.678, 0.7182], ["Sm", 0.9595, 0.9916, 0.8753], ["Sm", 0.3353, 0.5124, 0.7555], ["O", 0.0146, 0.5172, 0.6478], ["Sm", 0.4528, 0.6383, 0.828], ["O", 0.0649, 0.0379, 0.9605], ["Sm", 0.1189, 0.1541, 0.6705], ["O", 0.5198, 0.0481, 0.7818], ["B", 0.0853, 0.7959, 0.8455], ["B", 0.3802, 0.5509, 0.8877], ["O", 0.5063, 0.5189, 0.9571], ["Sm", 0.5419, 0.2301, 0.8054], ["Sm", 0.8483, 0.4864, 0.9334], ["O", 0.2003, 0.3525, 0.6505], ["O", 0.9751, 0.8027, 0.8561], ["Sm", 0.5403, 0.3556, 0.6816], ["O", 0.2406, 0.51, 0.8058], ["O", 0.4964, 0.9897, 0.6548], ["O", 0.8361, 0.1769, 0.6533], ["O", 0.4521, 0.8354, 0.833], ["O", 0.6857, 0.3344, 0.9598], ["O", 0.8489, 0.6739, 0.9573], ["Sm", 0.8788, 0.7364, 0.8044], ["O", 0.1152, 0.4865, 0.6895], ["O", 0.3207, 0.0806, 0.8185], ["Sm", 0.6833, 0.5158, 0.7456], ["O", 0.1855, 0.837, 0.9626], ["O", 0.8762, 0.676, 0.6472], ["O", 0.8498, 0.8587, 0.9105], ["O", 0.703, 0.5077, 0.8012], ["O", 0.1335, 0.9729, 0.7689], ["O", 0.3298, 0.3766, 0.7148], ["Sm", 0.9392, 0.9035, 0.7311], ["Sm", 0.2922, 0.187, 0.7382], ["O", 0.2688, 0.6364, 0.6516], ["O", 0.9176, 0.9578, 0.8228], ["O", 0.2733, 0.4078, 0.8987], ["O", 0.0749, 0.1271, 0.7166], ["O", 0.317, 0.1509, 0.6557], ["O", 0.7409, 0.9355, 0.856], ["O", 0.1977, 0.7282, 0.92], ["O", 0.4482, 0.1593, 0.7073], ["O", 0.2151, 0.8531, 0.8589], ["O", 0.2253, 0.8159, 0.7607], ["B", 0.6694, 0.9889, 0.9588], ["O", 0.4832, 0.4121, 0.8243], ["Sm", 0.6833, 0.9929, 0.6813], ["Sm", 0.314, 0.8769, 0.8037], ["Sm", 0.5834, 0.4204, 0.8722], ["O", 0.0777, 0.7449, 0.8175], ["O", 0.6851, 0.7923, 0.813], ["Sm", 0.1228, 0.3595, 0.8604], ["Sm", 0.3265, 0.9718, 0.6811], ["B", 0.8941, 0.2924, 0.8973], ["O", 0.8115, 0.2526, 0.7726], ["B", 0.9918, 0.7676, 0.6641], ["O", 0.6875, 0.3468, 0.6521], ["O", 0.476, 0.7745, 0.7644], ["O", 0.5439, 0.9951, 0.9602]]}, "structure_after_r2scan": {"lattice_angstrom": [[9.567, 5.524, 0.0], [-9.567, 5.524, 0.0], [0.0, 0.0, 45.877]], "sites_fractional": [["Ga", 0.0001, 0.5019, 0.6067], ["Ga", 0.1611, 0.8332, 0.6108], ["Ga", 0.9844, 0.9891, 0.6096], ["Ga", 0.1688, 0.3394, 0.6103], ["Ga", 0.3262, 0.6685, 0.6109], ["Ga", 0.3273, 0.1638, 0.6133], ["Ga", 0.5011, 0.4998, 0.6099], ["Ga", 0.6582, 0.8301, 0.6101], ["Ga", 0.4983, 0.9997, 0.6137], ["Ga", 0.6685, 0.3313, 0.6101], ["Ga", 0.8394, 0.6652, 0.6068], ["Ga", 0.8348, 0.168, 0.612], ["N", 0.1653, 0.6717, 0.5957], ["N", 0.3311, 0.9995, 0.599], ["N", 0.1598, 0.1637, 0.5986], ["N", 0.336, 0.5061, 0.597], ["N", 0.4922, 0.8324, 0.5974], ["N", 0.4967, 0.3286, 0.5979], ["N", 0.6701, 0.6673, 0.597], ["N", 0.8236, 0.9981, 0.5964], ["N", 0.6649, 0.1627, 0.5978], ["N", 0.8313, 0.4959, 0.595], ["N", 0.0012, 0.8348, 0.5949], ["N", 0.0, 0.3333, 0.5964], ["Ga", 0.1675, 0.6684, 0.554], ["Ga", 0.3337, 0.0003, 0.5559], ["Ga", 0.1662, 0.1662, 0.5557], ["Ga", 0.3337, 0.5012, 0.5547], ["Ga", 0.4987, 0.8338, 0.5551], ["Ga", 0.4992, 0.332, 0.5553], ["Ga", 0.6669, 0.6672, 0.5545], ["Ga", 0.8319, 0.0002, 0.5546], ["Ga", 0.6663, 0.1652, 0.5554], ["Ga", 0.8325, 0.4988, 0.5534], ["Ga", 0.0012, 0.8343, 0.5535], ["Ga", 0.9996, 0.3321, 0.5544], ["N", 0.0, 0.5, 0.541], ["N", 0.1667, 0.8333, 0.541], ["N", 0.0, 0.0, 0.541], ["N", 0.1667, 0.3333, 0.541], ["N", 0.3333, 0.6667, 0.541], ["N", 0.3333, 0.1667, 0.541], ["N", 0.5, 0.5, 0.541], ["N", 0.6667, 0.8333, 0.541], ["N", 0.5, 0.0, 0.541], ["N", 0.6667, 0.3333, 0.541], ["N", 0.8333, 0.6667, 0.541], ["N", 0.8333, 0.1667, 0.541], ["Ga", 0.0, 0.5, 0.4984], ["Ga", 0.1667, 0.8333, 0.4984], ["Ga", 0.0, 0.0, 0.4984], ["Ga", 0.1667, 0.3333, 0.4984], ["Ga", 0.3333, 0.6667, 0.4984], ["Ga", 0.3333, 0.1667, 0.4984], ["Ga", 0.5, 0.5, 0.4984], ["Ga", 0.6667, 0.8333, 0.4984], ["Ga", 0.5, 0.0, 0.4984], ["Ga", 0.6667, 0.3333, 0.4984], ["Ga", 0.8333, 0.6667, 0.4984], ["Ga", 0.8333, 0.1667, 0.4984], ["N", 0.1667, 0.6667, 0.4844], ["N", 0.3333, 1.0, 0.4844], ["N", 0.1667, 0.1667, 0.4844], ["N", 0.3333, 0.5, 0.4844], ["N", 0.5, 0.8333, 0.4844], ["N", 0.5, 0.3333, 0.4844], ["N", 0.6667, 0.6667, 0.4844], ["N", 0.8333, 1.0, 0.4844], ["N", 0.6667, 0.1667, 0.4844], ["N", 0.8333, 0.5, 0.4844], ["N", 0.0, 0.8333, 0.4844], ["N", 1.0, 0.3333, 0.4844], ["Ga", 0.1667, 0.6667, 0.4417], ["Ga", 0.3333, 1.0, 0.4417], ["Ga", 0.1667, 0.1667, 0.4417], ["Ga", 0.3333, 0.5, 0.4417], ["Ga", 0.5, 0.8333, 0.4417], ["Ga", 0.5, 0.3333, 0.4417], ["Ga", 0.6667, 0.6667, 0.4417], ["Ga", 0.8333, 1.0, 0.4417], ["Ga", 0.6667, 0.1667, 0.4417], ["Ga", 0.8333, 0.5, 0.4417], ["Ga", 0.0, 0.8333, 0.4417], ["Ga", 1.0, 0.3333, 0.4417], ["N", 0.0, 0.5, 0.4278], ["N", 0.1667, 0.8333, 0.4278], ["N", 0.0, 0.0, 0.4278], ["N", 0.1667, 0.3333, 0.4278], ["N", 0.3333, 0.6667, 0.4278], ["N", 0.3333, 0.1667, 0.4278], ["N", 0.5, 0.5, 0.4278], ["N", 0.6667, 0.8333, 0.4278], ["N", 0.5, 0.0, 0.4278], ["N", 0.6667, 0.3333, 0.4278], ["N", 0.8333, 0.6667, 0.4278], ["N", 0.8333, 0.1667, 0.4278], ["Ga", 0.0, 0.5, 0.3851], ["Ga", 0.1667, 0.8333, 0.3851], ["Ga", 0.0, 0.0, 0.3851], ["Ga", 0.1667, 0.3333, 0.3851], ["Ga", 0.3333, 0.6667, 0.3851], ["Ga", 0.3333, 0.1667, 0.3851], ["Ga", 0.5, 0.5, 0.3851], ["Ga", 0.6667, 0.8333, 0.3851], ["Ga", 0.5, 0.0, 0.3851], ["Ga", 0.6667, 0.3333, 0.3851], ["Ga", 0.8333, 0.6667, 0.3851], ["Ga", 0.8333, 0.1667, 0.3851], ["N", 0.1667, 0.6667, 0.3712], ["N", 0.3333, 1.0, 0.3712], ["N", 0.1667, 0.1667, 0.3712], ["N", 0.3333, 0.5, 0.3712], ["N", 0.5, 0.8333, 0.3712], ["N", 0.5, 0.3333, 0.3712], ["N", 0.6667, 0.6667, 0.3712], ["N", 0.8333, 1.0, 0.3712], ["N", 0.6667, 0.1667, 0.3712], ["N", 0.8333, 0.5, 0.3712], ["N", 0.0, 0.8333, 0.3712], ["N", 1.0, 0.3333, 0.3712], ["H", 0.3333, 1.0, 0.3489], ["H", 0.1667, 0.1667, 0.3489], ["H", 0.3333, 0.5, 0.3489], ["H", 0.5, 0.8333, 0.3489], ["H", 0.6667, 0.6667, 0.3489], ["H", 0.6667, 0.1667, 0.3489], ["H", 0.8333, 0.5, 0.3489], ["H", 0.0, 0.8333, 0.3489], ["H", 1.0, 0.3333, 0.3489], ["Ga", 0.0028, 0.4995, 0.0023], ["Ga", 0.1682, 0.8344, 0.0056], ["Ga", 0.0108, 0.0076, 0.9995], ["Ga", 0.1674, 0.3319, 0.0016], ["Ga", 0.333, 0.6734, 0.0027], ["Ga", 0.3414, 0.1658, 0.0013], ["Ga", 0.4975, 0.4977, 0.9969], ["Ga", 0.6701, 0.832, 0.002], ["Ga", 0.5025, 0.9984, 0.0023], ["Ga", 0.6702, 0.3364, 0.0009], ["Ga", 0.8358, 0.667, 0.9994], ["Ga", 0.8328, 0.1639, 0.9996], ["N", 0.166, 0.6662, 0.017], ["N", 0.3389, 0.9999, 0.0159], ["N", 0.1764, 0.1706, 0.0151], ["N", 0.3342, 0.5046, 0.0134], ["N", 0.5036, 0.8334, 0.0155], ["N", 0.5041, 0.3375, 0.0142], ["N", 0.6667, 0.664, 0.013], ["N", 0.8394, 0.0004, 0.0139], ["N", 0.6684, 0.1675, 0.0145], ["N", 0.8365, 0.5026, 0.0146], ["N", 0.9997, 0.8352, 0.0145], ["N", 0.9976, 0.3281, 0.0143], ["Ga", 0.1664, 0.6659, 0.0583], ["Ga", 0.335, 0.0011, 0.0578], ["Ga", 0.1679, 0.1669, 0.0569], ["Ga", 0.3342, 0.5005, 0.0561], ["Ga", 0.5004, 0.8333, 0.0575], ["Ga", 0.5007, 0.3347, 0.0563], ["Ga", 0.6662, 0.6653, 0.0559], ["Ga", 0.8349, 0.0006, 0.0564], ["Ga", 0.6674, 0.1674, 0.0567], ["Ga", 0.8336, 0.5007, 0.0567], ["Ga", 0.9983, 0.8335, 0.0568], ["Ga", 0.9992, 0.3319, 0.0567], ["N", 0.0, 0.5, 0.0706], ["N", 0.1667, 0.8333, 0.0706], ["N", 0.0, 0.0, 0.0706], ["N", 0.1667, 0.3333, 0.0706], ["N", 0.3333, 0.6667, 0.0706], ["N", 0.3333, 0.1667, 0.0706], ["N", 0.5, 0.5, 0.0706], ["N", 0.6667, 0.8333, 0.0706], ["N", 0.5, 0.0, 0.0706], ["N", 0.6667, 0.3333, 0.0706], ["N", 0.8333, 0.6667, 0.0706], ["N", 0.8333, 0.1667, 0.0706], ["Ga", 0.0, 0.5, 0.1132], ["Ga", 0.1667, 0.8333, 0.1132], ["Ga", 0.0, 0.0, 0.1132], ["Ga", 0.1667, 0.3333, 0.1132], ["Ga", 0.3333, 0.6667, 0.1132], ["Ga", 0.3333, 0.1667, 0.1132], ["Ga", 0.5, 0.5, 0.1132], ["Ga", 0.6667, 0.8333, 0.1132], ["Ga", 0.5, 0.0, 0.1132], ["Ga", 0.6667, 0.3333, 0.1132], ["Ga", 0.8333, 0.6667, 0.1132], ["Ga", 0.8333, 0.1667, 0.1132], ["N", 0.1667, 0.6667, 0.1272], ["N", 0.3333, 1.0, 0.1272], ["N", 0.1667, 0.1667, 0.1272], ["N", 0.3333, 0.5, 0.1272], ["N", 0.5, 0.8333, 0.1272], ["N", 0.5, 0.3333, 0.1272], ["N", 0.6667, 0.6667, 0.1272], ["N", 0.8333, 1.0, 0.1272], ["N", 0.6667, 0.1667, 0.1272], ["N", 0.8333, 0.5, 0.1272], ["N", 0.0, 0.8333, 0.1272], ["N", 1.0, 0.3333, 0.1272], ["Ga", 0.1667, 0.6667, 0.1698], ["Ga", 0.3333, 1.0, 0.1698], ["Ga", 0.1667, 0.1667, 0.1698], ["Ga", 0.3333, 0.5, 0.1698], ["Ga", 0.5, 0.8333, 0.1698], ["Ga", 0.5, 0.3333, 0.1698], ["Ga", 0.6667, 0.6667, 0.1698], ["Ga", 0.8333, 1.0, 0.1698], ["Ga", 0.6667, 0.1667, 0.1698], ["Ga", 0.8333, 0.5, 0.1698], ["Ga", 0.0, 0.8333, 0.1698], ["Ga", 1.0, 0.3333, 0.1698], ["N", 0.0, 0.5, 0.1838], ["N", 0.1667, 0.8333, 0.1838], ["N", 0.0, 0.0, 0.1838], ["N", 0.1667, 0.3333, 0.1838], ["N", 0.3333, 0.6667, 0.1838], ["N", 0.3333, 0.1667, 0.1838], ["N", 0.5, 0.5, 0.1838], ["N", 0.6667, 0.8333, 0.1838], ["N", 0.5, 0.0, 0.1838], ["N", 0.6667, 0.3333, 0.1838], ["N", 0.8333, 0.6667, 0.1838], ["N", 0.8333, 0.1667, 0.1838], ["Ga", 0.0, 0.5, 0.2264], ["Ga", 0.1667, 0.8333, 0.2264], ["Ga", 0.0, 0.0, 0.2264], ["Ga", 0.1667, 0.3333, 0.2264], ["Ga", 0.3333, 0.6667, 0.2264], ["Ga", 0.3333, 0.1667, 0.2264], ["Ga", 0.5, 0.5, 0.2264], ["Ga", 0.6667, 0.8333, 0.2264], ["Ga", 0.5, 0.0, 0.2264], ["Ga", 0.6667, 0.3333, 0.2264], ["Ga", 0.8333, 0.6667, 0.2264], ["Ga", 0.8333, 0.1667, 0.2264], ["N", 0.1667, 0.6667, 0.2404], ["N", 0.3333, 1.0, 0.2404], ["N", 0.1667, 0.1667, 0.2404], ["N", 0.3333, 0.5, 0.2404], ["N", 0.5, 0.8333, 0.2404], ["N", 0.5, 0.3333, 0.2404], ["N", 0.6667, 0.6667, 0.2404], ["N", 0.8333, 1.0, 0.2404], ["N", 0.6667, 0.1667, 0.2404], ["N", 0.8333, 0.5, 0.2404], ["N", 0.0, 0.8333, 0.2404], ["N", 1.0, 0.3333, 0.2404], ["H", 0.3333, 1.0, 0.2626], ["H", 0.1667, 0.1667, 0.2626], ["H", 0.3333, 0.5, 0.2626], ["H", 0.5, 0.8333, 0.2626], ["H", 0.6667, 0.6667, 0.2626], ["H", 0.6667, 0.1667, 0.2626], ["H", 0.8333, 0.5, 0.2626], ["H", 0.0, 0.8333, 0.2626], ["H", 1.0, 0.3333, 0.2626], ["Sm", 0.3249, 0.0987, 0.8674], ["B", 0.2187, 0.752, 0.952], ["O", 0.4784, 0.0085, 0.8938], ["O", 0.1807, 0.9375, 0.7266], ["O", 0.5178, 0.5038, 0.6494], ["O", 0.1573, 0.0412, 0.9027], ["Sm", 0.1311, 0.1081, 0.8043], ["O", 0.6583, 0.855, 0.9612], ["O", 0.1082, 0.4587, 0.7656], ["O", 0.1624, 0.1883, 0.8506], ["O", 0.9602, 0.7748, 0.6906], ["O", 0.3781, 0.1565, 0.9625], ["Sm", 0.2641, 0.2297, 0.9348], ["Sm", 0.0211, 0.8577, 0.9339], ["Sm", 0.5437, 0.1635, 0.9338], ["O", 0.7845, 0.1089, 0.9604], ["O", 0.0096, 0.4219, 0.9004], ["O", 0.9101, 0.1948, 0.88], ["B", 0.1134, 0.4392, 0.7943], ["B", 0.1691, 0.8778, 0.7535], ["O", 0.7617, 0.2669, 0.9026], ["Sm", 0.6105, 0.1623, 0.7355], ["O", 0.7552, 0.169, 0.8192], ["Sm", 0.6667, 0.0869, 0.8647], ["O", 0.508, 0.9271, 0.7179], ["O", 0.5686, 0.2193, 0.8523], ["Sm", 0.3643, 0.5302, 0.6793], ["Sm", 0.6612, 0.9502, 0.788], ["B", 0.1409, 0.5597, 0.6625], ["O", 0.5098, 0.2832, 0.759], ["Sm", 0.9844, 0.2307, 0.744], ["O", 0.9457, 0.9562, 0.6484], ["B", 0.8513, 0.2607, 0.7999], ["O", 0.7128, 0.3748, 0.7107], ["O", 0.4161, 0.6528, 0.9133], ["O", 0.7518, 0.8637, 0.7053], ["O", 0.8809, 0.0303, 0.7676], ["O", 0.5093, 0.5704, 0.8772], ["O", 0.7501, 0.5624, 0.9031], ["Sm", 0.7261, 0.7059, 0.6722], ["O", 0.8066, 0.1799, 0.7121], ["O", 0.5807, 0.5398, 0.704], ["O", 0.9923, 0.3388, 0.8102], ["O", 0.6205, 0.8046, 0.6492], ["B", 0.4656, 0.7989, 0.7315], ["O", 0.305, 0.5884, 0.8663], ["O", 0.2, 0.2685, 0.7709], ["O", 0.3036, 0.7051, 0.9631], ["O", 0.1648, 0.3265, 0.9619], ["O", 0.5226, 0.5411, 0.7806], ["Sm", 0.8696, 0.3624, 0.6799], ["B", 0.5711, 0.488, 0.8017], ["O", 0.4488, 0.2629, 0.9027], ["Sm", 0.3384, 0.7861, 0.8895], ["O", 0.1317, 0.827, 0.6523], ["O", 0.8558, 0.7006, 0.7568], ["B", 0.7786, 0.8746, 0.8324], ["Sm", 0.1939, 0.5003, 0.936], ["Sm", 0.6433, 0.6713, 0.9278], ["O", 0.0231, 0.5054, 0.9631], ["O", 0.3889, 0.6803, 0.7157], ["Sm", 0.9602, 0.9972, 0.8764], ["Sm", 0.335, 0.5192, 0.7542], ["O", 0.0227, 0.5207, 0.6462], ["Sm", 0.4618, 0.6331, 0.8302], ["O", 0.0655, 0.0312, 0.9614], ["Sm", 0.1067, 0.1479, 0.6683], ["O", 0.5202, 0.0391, 0.7796], ["B", 0.0906, 0.7852, 0.8475], ["B", 0.3821, 0.5513, 0.8903], ["O", 0.4859, 0.4954, 0.9575], ["Sm", 0.5602, 0.2313, 0.804], ["Sm", 0.8583, 0.4895, 0.9333], ["O", 0.1908, 0.3578, 0.6498], ["O", 0.9903, 0.8062, 0.8586], ["Sm", 0.5297, 0.3312, 0.6767], ["O", 0.2343, 0.5006, 0.8103], ["O", 0.4946, 0.9915, 0.654], ["O", 0.8527, 0.1764, 0.652], ["O", 0.4834, 0.8505, 0.8272], ["O", 0.6926, 0.3404, 0.9612], ["O", 0.8396, 0.6688, 0.959], ["Sm", 0.8941, 0.7279, 0.8026], ["O", 0.121, 0.5066, 0.6898], ["O", 0.3248, 0.0851, 0.8158], ["Sm", 0.6733, 0.5052, 0.7431], ["O", 0.1809, 0.8356, 0.9657], ["O", 0.882, 0.668, 0.6459], ["O", 0.8436, 0.8647, 0.9123], ["O", 0.7002, 0.4944, 0.7996], ["O", 0.107, 0.9246, 0.7751], ["O", 0.3067, 0.3746, 0.7155], ["Sm", 0.9339, 0.8953, 0.7307], ["Sm", 0.2907, 0.1839, 0.7368], ["O", 0.2759, 0.6521, 0.6516], ["O", 0.917, 0.9474, 0.8244], ["O", 0.2752, 0.4073, 0.899], ["O", 0.0689, 0.1203, 0.7156], ["O", 0.3138, 0.1593, 0.6539], ["O", 0.7316, 0.9164, 0.8552], ["O", 0.1711, 0.719, 0.9232], ["O", 0.4327, 0.1364, 0.7059], ["O", 0.2293, 0.8573, 0.8575], ["O", 0.2204, 0.7952, 0.7604], ["B", 0.664, 0.9832, 0.9597], ["O", 0.4934, 0.4268, 0.826], ["Sm", 0.6868, 0.9907, 0.6789], ["Sm", 0.3109, 0.8729, 0.8044], ["Sm", 0.5984, 0.4249, 0.8724], ["O", 0.0727, 0.7079, 0.8224], ["O", 0.6947, 0.7629, 0.8149], ["Sm", 0.1283, 0.3675, 0.8584], ["Sm", 0.3219, 0.9232, 0.6865], ["B", 0.8941, 0.2936, 0.8959], ["O", 0.8107, 0.2679, 0.7726], ["B", 0.9946, 0.7621, 0.663], ["O", 0.6956, 0.3403, 0.6495], ["O", 0.4937, 0.7802, 0.76], ["O", 0.5367, 0.9844, 0.9616]]}, "definitions": "The barrier for holes is the channel's valence edge less the insulator's, and that for electrons is the insulator's conduction edge less the channel's. By our own rule, the glass's valence edge passes over one filled level for every 20 anions, which in oxides usually puts it 0.2 to 0.7 eV under the highest, and with nitrogen can put it further. Its conduction edge passes over up to as many empty levels that are spread over fewer than ten atoms.", "run_times": ["r²SCAN and HSE06 on the channel's crystal in our DFT code (4 atoms): 11 s on 16 vCPUs (Intel Xeon).", "melt, quench and vibrations of the glass with PET-MAD, 6 runs (100 atoms): 1,105 to 3,260 s each on 4 vCPUs (AMD EPYC, Intel Xeon).", "r²SCAN relaxation of the glass in our DFT code, 6 runs (100 atoms): 294 to 645 s each on 16 vCPUs (AMD EPYC, Intel Xeon).", "levels of the glass in our DFT code, once with HSE06 and twice with dielectric-dependent PBE0, 6 runs (100 atoms): 169 to 279 s each on 16 vCPUs (AMD EPYC, Intel Xeon).", "melt and quench of the insulator on the channel with PET-MAD, 10 runs (287 atoms): 917 to 2,361 s each on 16 vCPUs (AMD EPYC, Intel Xeon).", "r²SCAN relaxation of the stack in our DFT code, 10 runs (377 atoms): 479 to 1,450 s each on 16 vCPUs (AMD EPYC, Intel Xeon)."]}